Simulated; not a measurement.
{"series": "Capture at the levels of B_i in α-quartz SiO₂", "what_changes": "the charge", "about": "These values are gathered from the members' own records, and the series may have further members that aren't given here. A pair of members is compared in the methods that have both. The methods disagree on it if two put it in opposite orders, each by more than any stated margin, and it's otherwise too close to tell if one is within that margin. Signs are counted likewise. A percentage is null where the mean size is within the margin. Agreement between methods doesn't show that they're right.", "quantities": [{"quantity": "the level above the valence band, in eV", "methods_and_checks": ["DFT, in supercells of 120 to 224 sites, with the screened hybrid HSE06, r²SCAN with 1/ε∞ of exact exchange (DD-r²SCAN), the middle-range hybrid HISS and plain r²SCAN. Each has its own band edges and its own curves, along the line between the two charges' minima. A small v is a vacancy. HSE06's levels passed their lab check, missing 55 measured ones, mostly in Si, Ge and GaN, by 0.13 eV on average (10% of the gap), while HISS's and r²SCAN's failed it. HSE06's differences within a host missed by 0.14 eV, nearly their own mean size, its only three in oxides were about 0.4 eV too shallow, and no gate oxide or silicon nitride was checked."], "members": [{"member": "(+3/+2)", "note": "+2 is never the stable charge. Its own record has further notes.", "HSE06": 3.5, "DD-r²SCAN": 5.14, "HISS": 4.25, "r²SCAN": 2.49}, {"member": "(-1/-2)", "note": "Its own record has further notes. In B_i(-1) the added B has taken a site of O, and the atom between the sites is the O that it ousted. In B_i(-2) the added B has taken a site of O, and the atom between the sites is the O that it ousted."}]}, {"quantity": "the mean of the two charges' relaxation energies, in eV", "methods_and_checks": ["DFT, in supercells of 120 to 224 sites, with the screened hybrid HSE06, r²SCAN with 1/ε∞ of exact exchange (DD-r²SCAN), the middle-range hybrid HISS and plain r²SCAN. Each has its own band edges and its own curves, along the line between the two charges' minima. A small v is a vacancy. These missed their lab check: 20 in HSE06, mostly in GaN, were too large by 0.17 eV on average (53% of their mean), as an offset and not a factor, though changes within a host were good to 28%."], "members": [{"member": "(+3/+2)", "note": "+2 is never the stable charge. Its own record has further notes. HSE06's, DD-r²SCAN's, HISS's and r²SCAN's rest on an extended curve.", "HSE06": 3.4, "DD-r²SCAN": 3.82, "HISS": 3.74, "r²SCAN": 3.22}, {"member": "(-1/-2)", "note": "Its own record has further notes. In B_i(-1) the added B has taken a site of O, and the atom between the sites is the O that it ousted. In B_i(-2) the added B has taken a site of O, and the atom between the sites is the O that it ousted. r²SCAN's rests on an extended curve."}]}]}